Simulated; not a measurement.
{"film": "amorphous Zr₂Al₂O₇", "guest": "Pd", "charge": "0", "method": "Plane-wave PAW DFT in our DFT code, at Γ, in fixed periodic cells with one added atom of the guest. Many starts were proposed by a learned potential, and r²SCAN found every structure here, with a cutoff of 330 eV, coarse grids and a held total spin. Energies are single points at those structures, with a free spin and the program's search for lower electronic states, in r²SCAN, r²SCAN+rVV10 and PBEsol at 570 eV, and in HSE06 and DD-PBE0 at 510 eV. (The cutoffs are smooth, and the program's warnings quote their upper ends, 10% higher.) Another method may prefer another site, spin or path than r²SCAN's. DD-PBE0 is PBE0 with 1/ε∞ of exact exchange, here 0.26. A full shell with a wide gap was tested for a magnetic state only in r²SCAN. There is no spin–orbit coupling, and no thermal or zero-point term. A cell's highest filled and lowest empty Kohn–Sham levels are given where they lie at the guest, shifted for its images, which can put them outside the gap.", "cells": "The film is modelled by 6 periodic cells, with no surface, which were chosen from 8 for a low energy and a wide gap. First the learned potential PET-MAD-S 1.6 quenched them from the melt at a median rate of about 60 K/ps, with springs to keep hot anions from pairing. r²SCAN, in an earlier build of our DFT code, then aged each by keeping whichever of over 100 local disturbances lowered it, and r²SCAN+rVV10 relaxed it to zero stress. This record uses 2 of them.", "check_against_measurements": "This film and charge haven't been checked. In the method's main check, which it missed, singly charged ions' barriers in SiO₂ and As₂Se₃ were about a quarter too low. Six looser comparisons were from 56% too low to 31% too high, and four disputed or doubtful measurements were missed by factors of 2 to 9.", "known_errors": "Cells' barriers scatter by a median 21% of their mean. A missed chain leaves a barrier too high, and a missed site too low. Searched twice as hard from another seed, 11 barriers under 2.8 eV moved by a mean of 7% (37% at worst). Higher ones are usually too high: 11 moved by a mean of 12% (39% at worst), mostly downwards. The RPA, at r²SCAN's structures, differed from 113 full shells' barriers by a mean of 4%, and VASP's r²SCAN from 14 barriers by 1%. In cells four times as large, 9 barriers at charge +1 moved by a mean of 1.4%, and 3 other saddles weren't found again. Real films have rarer and deeper traps, and other defects, than a few small cells do.", "film_alone": {"atoms_in_a_cell": {"Al": 20, "O": 70, "Zr": 20}, "density_g_per_cm3": 4.74, "r²SCAN_permittivity_at_Γ_as_a_median_of_three_cells": {"static": 15.85, "optical": 3.91}, "gap_at_Γ_eV": {"r²SCAN": 4.27, "r²SCAN+rVV10": 4.26, "PBEsol": 3.74, "HSE06": 5.4, "DD-PBE0": 6.26}}, "definitions": "A cell's barrier is the highest top on the lowest chain of hops found that takes the guest from its lowest site to a site at least 10 Å away, and counts from the lowest site. The search, in r²SCAN, pulled the guest from the low sites in many directions, ran elastic bands between some of them, converged the saddles that mattered, and relaxed to both sides of each. The other methods were run only at the first site and r²SCAN's one or two highest tops, so they can miss their own highest. It's that atom's own barrier, with no field and no other defect. The charge is the whole cell's, and the barrier has no correction for its images. The film's strain energy is that of its atoms as they stand, with the guest taken away, over the untouched film. Its lasting change compares the last site with the first, each emptied and relaxed. Two of the film's atoms count as bonded up to 0.33 Å over their covalent radii's sum, unless both are Si, Ge, B or P and they share two or more N, O or C neighbours. A bond is listed as broken or made only if their distance also changes by over 0.5 Å, and a metal's contacts with metals, Si or Ge aren't listed.", "this_charge's_mean_energy_over_the_stablest_at_mid-gap_eV": {"r²SCAN": 0.0, "HSE06": 0.24}, "mean_barrier_eV": {"r²SCAN+rVV10": 2.18, "PBEsol": 1.9, "HSE06": 2.06, "DD-PBE0": 2.08}, "methods_spread_percent_of_r²SCAN's": 13, "methods_agree_on_the_cells'_order": true, "rates": {"about": "log₁₀ of the rate a second of such a move, from each method's mean barrier, with an assumed prefactor of 10¹³ a second, no field, and the film and the charge unchanged. An error of 0.2 eV is 1.5 powers of ten at 400 °C.", "100 °C": {"r²SCAN": -16.2, "r²SCAN+rVV10": -16.4, "PBEsol": -12.7, "HSE06": -14.8, "DD-PBE0": -15.1, "r²SCAN's_slowest_and_fastest_cells": [-17.9, -14.6]}, "400 °C": {"r²SCAN": -3.2, "r²SCAN+rVV10": -3.3, "PBEsol": -1.2, "HSE06": -2.4, "DD-PBE0": -2.6, "r²SCAN's_slowest_and_fastest_cells": [-4.1, -2.3]}}, "by_cell": {"cell 1": {"search": "242 pulls and 13 bands met 83 sites and 22 converged saddles, in 6,548 force calls, of which the last 3,978 gained little or nothing.", "barrier_eV": {"r²SCAN+rVV10": 2.07, "PBEsol": 1.82, "HSE06": 1.85, "DD-PBE0": 1.86}, "r²SCAN": {"lowest_site": {"film's_bonds_changed": "none", "neighbours_Å": "O 2.06, O 2.07, O 2.43, Zr 2.57", "guest's_Bader_charge_e": -0.03, "cell's_moment_μB": 0, "highest_filled_level": {"over_the_film's_valence_edge_eV": 1.35, "share_on_the_guest": 0.6}, "film's_strain_energy_eV": 0.63, "atoms_within_3.6_Å_of_the_guest_xyz": "O 1.91 0.77 0.16; O -1.91 -0.80 0.09; O 0.85 -0.44 -2.24; Zr -1.12 -1.07 2.05; Al 1.09 2.43 0.14; Zr 2.50 -0.96 -0.94; Al -2.14 -0.89 -1.68; O -1.53 0.53 -2.54; Al 0.24 1.09 -2.82; O 0.96 2.36 -1.69; O 0.75 -1.18 2.73; O -0.64 2.97 0.57; Zr 2.21 0.29 2.20; O -2.18 0.72 2.14; O 1.13 2.12 2.02; O -1.08 -2.32 -2.09; O 2.98 -1.39 1.06"}, "highest_top": {"distance_from_the_lowest_site_Å": 7.4, "film's_bonds_changed_since_then": {"broken": {"Al–O": 3, "Zr–O": 1}, "made": {"Al–O": 4}}, "neighbours_Å": "O 2.11, Al 2.28, O 2.31, O 2.35, Al 2.52, O 2.53, Zr 2.64", "guest's_Bader_charge_e": -0.09, "cell's_moment_μB": 0, "highest_filled_level": {"over_the_film's_valence_edge_eV": 1.76, "share_on_the_guest": 0.69}, "film's_strain_energy_eV": 1.7, "atoms_within_3.6_Å_of_the_guest_xyz": "O -1.10 1.73 -0.46; Al 0.06 -0.29 -2.26; O 2.10 -0.86 0.46; O 0.10 0.31 2.33; Al 1.16 -1.05 1.98; O -0.47 -1.94 -1.56; Zr -1.71 1.36 1.48; O 0.75 1.35 -2.19; O -0.19 -2.36 1.26; Al 0.17 2.81 -1.41; O -2.63 -0.35 2.02; Al -0.98 -3.19 -0.36; O 1.05 3.20 0.06; O -1.59 -0.17 -3.02"}, "hops": [{"top_eV": 0.69, "neighbours_at_the_top_Å": "O 2.20, O 2.33, O 2.34, Zr 2.53, Zr 2.58", "next_site_eV": 0.47, "neighbours_there_Å": "O 2.17, O 2.27, O 2.51, Zr 2.57, Zr 2.60, Zr 2.67", "guest_moves_Å": 1.6, "film's_largest_move_Å": 0.2}, {"top_eV": 1.71, "neighbours_at_the_top_Å": "O 2.17, O 2.21, O 2.22, Zr 2.40, Zr 2.63, O 2.64", "next_site_eV": 0.54, "neighbours_there_Å": "O 2.02, O 2.06, O 2.40, O 2.49, Zr 2.60, Zr 2.71", "guest_moves_Å": 3.7, "film's_largest_move_Å": 0.4}, {"top_eV": 1.0, "next_site_eV": 0.64, "neighbours_there_Å": "O 1.99, O 2.05, O 2.33, O 2.56, Zr 2.58, Zr 2.74", "guest_moves_Å": 0.1, "film's_largest_move_Å": 0.9, "lesser_sites_passed": 1}, {"top_eV": 1.73, "neighbours_at_the_top_Å": "O 2.10, Zr 2.38, O 2.39, O 2.51, O 2.52, Al 2.57, O 2.63, Zr 2.74, Zr 2.81", "next_site_eV": 0.53, "neighbours_there_Å": "O 1.99, O 2.07, Al 2.37, Zr 3.02", "guest_moves_Å": 2.9, "film's_largest_move_Å": 0.4, "lesser_sites_passed": 1}, {"neighbours_at_the_top_Å": "O 2.11, Al 2.28, O 2.31, O 2.35, Al 2.52, O 2.53, Zr 2.64", "next_site_eV": 0.64, "neighbours_there_Å": "O 2.09, O 2.17, Al 2.41, O 2.47, Al 2.60, Al 2.83, Zr 3.01", "guest_moves_Å": 4.4, "film's_largest_move_Å": 0.4}, {"top_eV": 1.66, "neighbours_at_the_top_Å": "O 2.07, O 2.15, O 2.40, O 2.42, Al 2.57, Zr 2.63, Al 2.63", "next_site_eV": 1.6, "neighbours_there_Å": "O 2.03, O 2.03, O 2.37, Zr 2.67, Zr 2.74", "guest_moves_Å": 1.9, "film's_largest_move_Å": 0.9, "lesser_sites_passed": 1}], "film's_bonds_changed_at_the_end": {"broken": {"Al–O": 4, "Zr–O": 1}, "made": {"Al–O": 5}}, "lasting_change_in_the_film_eV": 0.33}}, "cell 2": {"search": "175 pulls and 8 bands met 88 sites and 18 converged saddles, in 6,252 force calls, of which the last 3,956 gained little or nothing.", "barrier_eV": {"PBEsol": 1.98, "HSE06": 2.27, "DD-PBE0": 2.3}, "r²SCAN": {"lowest_site": {"film's_bonds_changed": {"broken": {"Zr–O": 3}, "made": {"Al–O": 3, "Zr–O": 3}}, "neighbours_Å": "O 2.05, O 2.12, O 2.60, Zr 2.61", "guest's_Bader_charge_e": 0.14, "cell's_moment_μB": 0, "highest_filled_level": {"over_the_film's_valence_edge_eV": 1.59, "share_on_the_guest": 0.69}, "film's_strain_energy_eV": 1.62}, "highest_top": {"distance_from_the_lowest_site_Å": 2.0, "film's_bonds_changed_since_then": {"broken": {"Al–O": 3, "Zr–O": 3}, "made": {"Al–O": 2, "Zr–O": 2}}, "guest's_Bader_charge_e": -0.04, "cell's_moment_μB": 0, "highest_filled_level": {"over_the_film's_valence_edge_eV": 1.54, "share_on_the_guest": 0.51}, "lowest_empty_level": {"over_the_film's_valence_edge_eV": 4.05, "share_on_the_guest": 0.15}, "film's_strain_energy_eV": 2.55, "atoms_within_3.6_Å_of_the_guest_xyz": "O -1.16 0.54 -1.59; O 0.92 0.48 1.78; O -0.40 -2.22 -0.41; Al 1.38 1.92 0.76; Al -2.00 -1.52 0.12; O 2.19 1.05 -0.95; O -2.08 -0.51 1.56; Zr 1.71 -1.67 -1.23; Zr 0.44 1.64 -2.24; Zr -0.32 -0.62 2.84; O 0.47 2.89 -0.52; O 1.27 -0.32 -2.80"}, "hops": [{"next_site_eV": 0.97, "guest_moves_Å": 4.2, "film's_largest_move_Å": 1.8, "lesser_sites_passed": 1}, {"top_eV": 1.25, "neighbours_at_the_top_Å": "O 2.19, Al 2.36, O 2.44, Al 2.48, O 2.49, O 2.61, O 2.64, Al 2.69", "next_site_eV": 0.27, "neighbours_there_Å": "O 2.06, O 2.08, Al 2.46, O 2.60, O 2.62, Zr 2.66", "guest_moves_Å": 3.8, "film's_largest_move_Å": 0.5, "lesser_sites_passed": 3}, {"top_eV": 1.52, "neighbours_at_the_top_Å": "O 2.09, O 2.19, Zr 2.36, O 2.41, O 2.41, O 2.41", "next_site_eV": 0.92, "neighbours_there_Å": "O 2.14, O 2.22, Al 2.47, O 2.53, O 2.60, O 2.62, Zr 2.68", "guest_moves_Å": 4.0, "film's_largest_move_Å": 0.5}, {"top_eV": 1.27, "neighbours_at_the_top_Å": "O 2.15, O 2.17, Al 2.49, O 2.58, O 2.62, O 2.65, Zr 2.69", "next_site_eV": 0.83, "neighbours_there_Å": "O 2.17, O 2.19, O 2.47, Al 2.56, O 2.60, Zr 2.70", "guest_moves_Å": 0.5, "film's_largest_move_Å": 1.4, "lesser_sites_passed": 1}, {"top_eV": 1.03, "neighbours_at_the_top_Å": "O 2.13, O 2.35, O 2.42, O 2.48, Al 2.59, O 2.64, Zr 2.86", "next_site_eV": 0.98, "neighbours_there_Å": "O 2.08, O 2.19, O 2.54, Zr 2.63", "guest_moves_Å": 0.9, "film's_largest_move_Å": 0.7}], "film's_bonds_changed_at_the_end": {"broken": {"Al–O": 5, "Zr–O": 6}, "made": {"Al–O": 1, "Zr–O": 5}}, "lasting_change_in_the_film_eV": -0.43}}}, "run_times": ["further relaxations at one charge, in r²SCAN at the searches' cutoff, in our DFT code, 2 runs (111 atoms): 69 to 104 s each on one H100.", "a stretch of the search for hops, in r²SCAN at the searches' cutoff, in our DFT code, 2 runs (111 atoms): 744 to 770 s each on one H100.", "bands that could complete a lower chain, in r²SCAN at the searches' cutoff, in our DFT code (111 atoms): 38 s on one H100.", "single points in r²SCAN, with the search for lower states, in our DFT code, 8 runs (110 to 111 atoms): 166 to 709 s each on 8 vCPUs (AMD EPYC 9755).", "single points in r²SCAN, then r²SCAN+rVV10, then PBEsol, with the search for lower states, in our DFT code, 4 runs (111 atoms): 191 to 282 s each on 8 vCPUs (AMD EPYC 9755).", "single points in HSE06, then DD-PBE0, with the search for lower states, in our DFT code, 4 runs (111 atoms): 33 to 63 s each on one H100.", "relaxations of the film with the guest taken out, in r²SCAN at the searches' cutoff, in our DFT code, 2 runs (110 atoms): 278 to 343 s each on 4 vCPUs (AMD EPYC 9755)."]}